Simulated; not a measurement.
{"formula": "Ir3Si2", "space_group": "P-3m1", "property": "orbital make-up of the electronic states", "method": {"name": "r²SCAN, with Löwdin's projections of the states", "program": "our DFT code", "known_error": "In our tests on 61 crystals, our DFT code and VASP agreed within 0.05 eV on a centre and 1 point on a share nine times in ten, but another choice of orbitals often changes a share by 10 to 60% of itself, and typically moves a centre by 0.1 eV, or by 0.3 for an early metal's d and 0.7 for a metal's p."}, "notes": ["Our DFT code projects the states on free atoms' orbitals, made orthogonal by Löwdin's method, and our own script averages over energy, so counts and shares are approximate.", "A shell's centre is the mean energy of the middle 80% of its filled states, over all its element's atoms, and its marks are the means around their 10% and 90% points. Its count includes its share of the bonds, so a formally empty shell has one too.", "Energies are from the Fermi level, and states are counted down to −12 eV, or −17 for Si 3p. A shell may have gaps between its marks, so its centre is a mean and needn't be a level. Weight in a distant band can pull a mark far out, and the centre too.", "Densities of states are of both spins, and are converged to about 5%, except beside narrow peaks and in dips. Those at the Fermi level are averaged over about 0.1 eV, so beside a steep edge they take in its tail.", "The rest of the states lies in shells that aren't named, such as most elements' outer s, or in no orbital, as between the atoms. Most metals' empty p shells aren't projected on, so their neighbours' counts and shares take in part of that weight.", "These states are calculated without spin–orbit coupling, which would split Ir 5d."], "structure": {"cell": {"a": 3.976, "c": 5.152}, "sites": [["Ir", "1a", 0, 0, 0], ["Ir", "2d", "1/3", "2/3", 0.3272], ["Si", "2d", "1/3", "2/3", 0.7952]], "relaxed_in": "r²SCAN", "starting_structure": "a calculated one from the Open Quantum Materials Database"}, "values": {"filled_shells": {"Ir 5d": {"electrons_per_atom": 8.1, "centre_eV": -3.58, "lower_mark_eV": -6.7, "upper_mark_eV": -1.3}, "Si 3p": {"electrons_per_atom": 2.7, "centre_eV": -5.45, "lower_mark_eV": -8.5, "upper_mark_eV": -2.1}}, "states_at_the_fermi_level_per_eV_per_atom": 0.2, "mean_states_per_eV_per_atom_in_ranges_from_the_fermi_level": {"−1.5 to 0 eV": 0.53, "−0.3 to 0 eV": 0.21, "0 to 0.3 eV": 0.19, "0 to 1.5 eV": 0.17}, "shares_at_the_fermi_level_percent": {"Ir 5d": 62, "Si 3p": 17, "the rest": 21}, "states_at_the_fermi_level_per_eV_per_atom_of_its_element": {"Ir 5d": 0.2, "Si 3p": 0.084}}, "ground_state": {"method": "r²SCAN", "program": "our DFT code", "energy_above_hull_meV_per_atom": 0, "magnetic_order": "none"}, "notes_on_the_results": {"notes": ["Within 1.5 eV of the Fermi level the density of states, per eV and atom and averaged over about 0.1 eV, is highest (1.08) at the lower end of that range. Within 1.5 eV of the Fermi level it is lowest (0.11) at +0.90 eV."]}, "run_times": {"this_property": ["Our DFT code, r²SCAN single point with density of states (5 atoms, 700 k-points, 4,693-point k-mesh for the density of states): 31 s on 4 vCPUs (Intel Xeon)."]}}